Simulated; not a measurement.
{"formula": "Ca3TeO4Br2", "space_group": "Amm2", "property": "band gap", "method": {"name": "HSE06, without phonons or spin–orbit coupling, but for the values that name the coupling", "program": "dft", "known_error": "In our tests on crystals other than halides to which it gave 4 to 6 eV, HSE06 missed 14 measured band gaps by 0.4 eV on average, nearly always too narrow, and 28 edges of absorption by as much, either way."}, "notes": ["HSE06's band edges were sought on its k-mesh, at points where the ground state's bands lie at or near their edges, and where its own levels pointed to a narrower gap. So a place that symmetry doesn't fix is usually taken from those bands, and is only rough.", "The change that spin–orbit coupling makes to the gap is from HSE06 made self-consistent with it.", "Coordinates of k are in the reciprocal axes of the conventional cell."], "values": {"band_gap_eV": 4.69, "gap_type": "indirect", "valence_top_at": "near k = (0.5, 0.46, 0)", "conduction_bottom_at": "Γ", "least_direct_gap_eV": 5.16, "least_direct_gap_at": "Γ", "band_gap_with_spin_orbit_eV": 4.67, "least_direct_gap_with_spin_orbit_eV": 5.15}, "structure": {"cell": {"a": 5.499, "b": 5.511, "c": 12.599}, "sites": [["Ca", "2a", 0, 0, 0], ["Ca", "2a", 0, 0, 0.325], ["Ca", "2b", 0.5, 0, 0.504], ["Te", "2b", 0.5, 0, 0.8449], ["Br", "2a", 0, 0, 0.637], ["Br", "2b", 0.5, 0, 0.1494], ["O", "8f", 0.2655, 0.2346, 0.9059]], "relaxed_in": "r²SCAN", "starting_structure": "a calculated one, made by putting other elements into a structure from the Materials Project or the Crystallography Open Database and relaxing it with the learned potential PET-OMat"}, "ground_state": {"method": "r²SCAN", "program": "dft", "energy_above_hull_meV_per_atom": 0, "band_gap_eV": 4.07, "band_gap_with_spin_orbit_eV": 4.05, "magnetic_order": "none"}, "run_times": {"this_property": ["HSE06 single point with band energies, 2 runs (10 atoms): 17 s (36 k-points, bands at 4 k-points) and 18 s (3×3×3 k-mesh, bands at 1 k-point) on 16 vCPUs (Intel Xeon).", "HSE06+SOC single point with band energies (10 atoms, 3×3×3 k-mesh, bands at 1 k-point): 57 s on 16 vCPUs (Intel Xeon).", "Together these used 25 vCPU-minutes."]}}